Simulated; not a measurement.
{"property": "binding of a point defect to a dislocation", "host": "InP", "host_structure": "zinc-blende", "dislocation": "90° Shockley partial", "burgers_vector": "1/6⟨112⟩, 2.41 Å long", "line": "⟨110⟩", "glide_plane": "{111}", "core": "P core", "form": "glide set, with the double-period reconstruction", "defect": "interstitial O", "series": ["Interstitials at the 90° Shockley partial (P core; double period) in InP, by defect", "Interstitial O at the dislocations of InP, by dislocation"], "definition": "The defect's energy in the perfect crystal less that at its best place found at the core, each over the same cell without it, so that a positive value means attraction. The defect is defined by the atoms added and removed, and may take any shape. The main value has the Fermi level at the middle of each method's own gap, and on each side the charge that HSE06 makes stable there, among those found. The cores' own bands keep their filling.", "cell": "A periodic cell of 576 atoms, 16.7 Å long along the line, has two straight dislocations of opposite sign, joined by a ribbon of intrinsic stacking fault. Each lies 20 Å from the nearest other, and the cell was strained to cancel its mean stress, except along the line. The two cores are chemically unlike, and can carry opposite charges, which shifts each one's electrostatic potential. One dislocation takes the defect.", "method": "Plane-wave PAW DFT in our DFT code, at 0 K, with no vibrations or spin–orbit coupling. Every run has a cutoff of 330 eV (the middle of its fade, and below the program's default for many elements) and Gaussian smearing of 0.01 eV. r²SCAN relaxed the structures, at its own lattice. The values in HSE06 and a dielectric-dependent r²SCAN hybrid (10.3% exact exchange, which is 1/ε∞ in r²SCAN) are single points on those. Each supercell's energy follows our DFT code's search for lower electronic states, magnetic ones included. The reference is a perfect supercell of 576 atoms with the same length along the line. Forces are under 0.02 eV/Å, at the k-point (¼, ¼, ¼). Charged cells have Kumagai and Oba's correction, with r²SCAN's static permittivity (a mean of 12.7), and the two cells are aligned by the potential at the atoms farthest from the cores. A charge counts only where our own test finds its carriers bound to the defect, and not spread through the cell or along a core. A carrier that only a hybrid's own relaxation would trap is missed.", "search": "At the core the learned potential PET-MAD made 96 relaxations, from unlike hollows and other places and from random leaps. At each charge of the main search another learned potential relaxed 76 starts. In 120 more in all, the interstitial had changed places with a near atom. DFT relaxed 17 structures: the lowest of those, and at other charges its own lowest and some with a bond opened. The perfect crystal was searched likewise, with 5 in DFT.", "known_errors": "This kind of calculation missed its small check against measurements. In Si, r²SCAN binds neutral O 44% and neutral B 90% more strongly than measured, and neutral Au 53% more weakly, though measurements average over sites. A weaker check of sites, mostly against images of nitride alloys, passed with 9 of 10: in eight cases in GaN, AlN and diamond (four from one experiment) r²SCAN puts the solute on the observed side of the core, as its size alone would, and in GaN it picks the dislocation that gathers more Al, but not the one that gathers more Mg. Binding energies in other hosts, and the charge levels, are unchecked. In 15 repeats, a cell with 1.8 times the atoms changed r²SCAN's binding by 0.025 eV (3%) on average, and by up to 0.08 eV (20%) for a charged dopant in GaAs. In 5, a longer line changed it by 0.016 eV (1%) on average. In 29 random cases, two searches from different seeds, one twice as wide and neither with exchanges of atoms, gave main values within 0.05 eV in 25. For a vacancy and an interstitial in SiC they differed by 0.6 and 0.7 eV (19 and 66%). In 6 cases the energy at some charge differed by over 0.1 eV, so the other charges and the levels are less sure. On 67 bindings in 14 semiconductors, r²SCAN in VASP differed by 0.024 eV (2%) on average, and at most by 0.18 eV (43%), for Cu in InP. That leaves out five in which VASP ended in another spin state, and those in which it gave no value. In 58 tests of r²SCAN, PBEsol and RPBE on small cells, these settings gave forces within 0.5% of those at 600 eV with the default cores.", "charge": {"at_the_core": 0, "in_the_perfect_crystal": 0}, "binding_energy_eV": {"r²SCAN": 1.28, "HSE06": 1.3, "dielectric-dependent r²SCAN hybrid": 1.31}, "by_charge": {"+2": {"r²SCAN at the core": "changes the other dislocation's bonds, probably by passing carriers to it", "r²SCAN in the perfect crystal": "not calculated"}, "0": {"r²SCAN at the core": "1 P + 1 In at 1.58–2.15 Å, 0.0 μB", "r²SCAN in the perfect crystal": "1 P + 1 In at 1.58–2.05 Å, 0.0 μB", "binding_eV": {"r²SCAN": 1.28, "HSE06": 1.3}}, "−1": {"r²SCAN at the core": "1 P + 1 In at 1.58–2.16 Å, 1.0 μB, but not stable while the clean core is neutral, so the core itself may hold these carriers", "r²SCAN in the perfect crystal": "not calculated"}, "−2": {"r²SCAN at the core": "1 P + 1 In at 1.58–2.17 Å, 0.0 μB, but not stable while the clean core is neutral, so the core itself may hold these carriers", "r²SCAN in the perfect crystal": "leaves electrons in a band"}, "−3": {"r²SCAN at the core": "1 P + 1 In at 1.58–2.16 Å, 1.0 μB, but not stable while the clean core is neutral, so the core itself may hold these carriers", "r²SCAN in the perfect crystal": "not calculated"}}, "charge_levels": {"about": "Transitions between the charges that count, in eV above the perfect crystal's valence edge, so with no shallow, hydrogen-like ones. HSE06 has only the charges that r²SCAN makes stable in or near its gap, at the core or in the crystal. The core's are given only within the window in which the clean core stays neutral, as judged by the clean array's bands and by opening a bond to trap two carriers. Here it's narrowed by a deeper trap, which separate runs found by relaxing a guest's charged form without the guest.", "r²SCAN": {"crystal's_gap": 1.03, "in_the_perfect_crystal": "none found", "window": [0.49, 0.97], "at_the_core": "none found", "binding_eV_with_the_Fermi_level_at_the_window's_ends": [1.28, 1.28]}, "HSE06": {"crystal's_gap": 1.36, "in_the_perfect_crystal": "none found", "window": [0.55, 1.23], "at_the_core": "none found", "binding_eV_with_the_Fermi_level_at_the_window's_ends": [1.3, 1.3]}}, "by_place": {"about": "r²SCAN's binding at each unlike place that it relaxed, with the charge 0 there and in the perfect crystal.", "columns": ["x from the core's middle (Å)", "y", "the clean site's volume (% over the crystal's)", "nearest atoms", "binding (eV)"], "rows": [[2.7, 0.7, 0.8, "1 P + 1 In at 1.58–2.15 Å", 1.28], [-2.4, 0.6, 0.7, "1 P + 1 In at 1.58–2.15 Å", 1.23], [0.8, 1.0, 1.8, "1 P + 1 In at 1.57–2.10 Å", 1.17], [-0.6, 0.9, 1.6, "1 P + 1 In at 1.58–2.11 Å", 1.17], [0.7, -1.0, -1.8, "1 P + 1 In at 1.58–2.11 Å", 0.83]]}, "structures_in_r²SCAN": {"about": "Of the main states. Atoms are given in Å from the guest, with z along the line, and at the core y normal to {111}. The crystal's nearest neighbours are 2.56 Å apart. An interstitial's clean site is the six nearest atoms of the clean cell. A Löwdin charge depends on its basis, and suits only a comparison of the two places.", "clean_core": {"period_ang": 8.35, "in_8.35_ang_of_line": {"rings_of_3_4_5_or_7_atoms": {"5": 4, "7": 8}, "atoms_without_their_four_usual_neighbours": {"P bonded to 3 In and 1 P": 4}}, "shortest_and_longest_bonds_ang": {"In–P": [2.49, 2.71], "P–P": [2.24, 2.24]}, "least_and_greatest_bond_angle_deg": [92, 133]}, "at_the_core": {"ang_from_the_core's_middle": 2.8, "side": "away from the extra half-plane (stretched)", "clean_site's_Voronoi_volume_percent_over_the_crystal's": 0.8, "nearest_atoms": "1 P + 1 In at 1.58–2.15 Å", "host_atoms_that_moved_over_0.3_bonds": 0, "Lowdin_charge_e": -0.75, "moment_added_to_the_cell_muB": 0.0, "atoms": ["O 0.00 0.00 0.00", "P 0.12 -0.88 -1.31", "In 1.55 0.39 1.44", "P -1.93 -0.90 -2.16", "In -3.29 0.19 -0.23", "P 1.19 2.89 1.38", "In 1.61 0.24 -3.09", "P 0.44 -0.70 3.39", "In 0.74 -3.35 -0.76", "In -0.16 3.47 -0.72", "P -2.67 2.67 -0.61", "P 1.17 2.75 -2.84", "P 3.91 -0.62 1.24", "P -3.43 -0.84 2.26", "In -1.85 0.28 3.97", "P -1.60 -4.22 -0.47"]}, "in_the_perfect_crystal": {"nearest_atoms": "1 P + 1 In at 1.58–2.05 Å", "host_atoms_that_moved_over_0.3_bonds": 0, "Lowdin_charge_e": -0.77, "moment_added_to_the_cell_muB": 0.0, "relaxation_volume_from_the_cell's_pressure_ang3": 13.8, "atoms": ["O 0.00 0.00 0.00", "P 0.23 1.51 0.42", "In 0.28 -1.97 0.51", "In -0.98 2.24 -1.67", "P 1.54 -2.42 -1.63", "P -2.21 -2.42 0.53", "In 2.72 2.07 0.51", "In -0.94 2.06 2.62", "P 0.27 1.16 -3.64", "P -3.31 1.16 -1.57", "P 1.52 -2.33 2.67", "In 0.27 -1.40 -3.61", "In -3.29 -1.40 -1.56", "P 3.88 1.13 -1.57", "P -3.32 1.13 2.60", "In 3.90 -1.44 -1.56", "In -3.33 -1.44 2.61"]}}, "run_times": ["r²SCAN relaxation of the host alone in the dipole's cell, with a search for lower electronic states, in our DFT code (576 atoms): 53 s on one H100.", "a search of a defect's sites and shapes, with the learned potential PET-MAD, 2 runs (576 atoms): 332 to 333 s each on 16 vCPUs (AMD EPYC, Intel Xeon).", "r²SCAN relaxation of the defect in the dipole's cell, with a search for lower electronic states, in our DFT code, 17 runs (577 atoms): 55 to 539 s each on one H100.", "relaxations with a learned potential, and not DFT, 11 runs (577 atoms): 9 to 25 s each on one shared H100.", "r²SCAN relaxation of the host after the guest has left, in the dipole's cell, with a search for lower electronic states, in our DFT code, 2 runs (576 atoms): 62 to 67 s each on one H100.", "HSE06 single point of the defect in the dipole's cell, with a search for lower electronic states, in our DFT code, 2 runs (577 atoms): 137 to 141 s each on one H100.", "HSE06 single point of the host alone in the dipole's cell, with a search for lower electronic states, in our DFT code (576 atoms): 114 s on one H100.", "r²SCAN relaxation of carriers that the clean core traps, in the dipole's cell, with a search for lower electronic states, in our DFT code (576 atoms): 789 s on one H100.", "r²SCAN relaxation of carriers that the clean core traps, in the dipole's cell, with a search for lower electronic states, in our DFT code (576 atoms): 63 s on one H200.", "HSE06 single point of carriers that the clean core traps, in the dipole's cell, with a search for lower electronic states, in our DFT code (576 atoms): 121 s on one H100.", "dielectric-dependent r²SCAN hybrid single point of the defect in the dipole's cell, with a search for lower electronic states, in our DFT code (577 atoms): 167 s on one H100.", "dielectric-dependent r²SCAN hybrid single point of the host alone in the dipole's cell, with a search for lower electronic states, in our DFT code (576 atoms): 139 s on one H200.", "r²SCAN relaxation of the host alone in the perfect supercell, with a search for lower electronic states, in our DFT code (576 atoms): 46 s on one H100.", "r²SCAN relaxation of the defect in the perfect supercell, with a search for lower electronic states, in our DFT code, 5 runs (577 atoms): 53 to 61 s each on one H100.", "HSE06 single point of the defect in the perfect supercell, with a search for lower electronic states, in our DFT code (577 atoms): 139 s on one H100.", "HSE06 single point of the host alone in the perfect supercell, with a search for lower electronic states, in our DFT code (576 atoms): 111 s on one H200.", "dielectric-dependent r²SCAN hybrid single point of the defect in the perfect supercell, with a search for lower electronic states, in our DFT code (577 atoms): 171 s on one H100.", "dielectric-dependent r²SCAN hybrid single point of the host alone in the perfect supercell, with a search for lower electronic states, in our DFT code (576 atoms): 148 s on one H200."]}